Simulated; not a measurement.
{"formula": "MnFe3Cr2(PO4)6", "space_group": "P1", "property": "electric field gradients and quadrupole couplings", "method": {"name": "r²SCAN+U (U = 1.7 eV on Mn, 2.5 eV on Fe and 1 eV on Cr)", "program": "dft", "known_error": "In our tests on 74 crystals, none a known magnet or with a U, 83 quadrupole couplings lay typically 10% from the measured ones, but small ones can be far off, and in four salts with nearly degenerate d orbitals Fe's Mössbauer splittings were mostly 1.6 to 3 times too large."}, "notes": ["The gradients are for atoms at rest. Vzz is the tensor's principal value of largest size. A coupling is the size of eQVzz/h, for the isotope's tabulated quadrupole moment Q (Stone, IAEA, INDC(NDS)-0833, 2021). A site's number counts its element's sites in the structure's order.", "The gradients are those of the magnetic state, whose order, uneven filling of the orbitals or slight distortion can give a site a gradient or an asymmetry that the structure's symmetry forbids. Where it makes a site's atoms differ, the largest is given. An NQR line leaves out the hyperfine field of that order, which would split it.", "The remaining notes are on the crystal's structure and ground state.", "In our tests on oxides, the gap in r²SCAN with a U missed measured ones by 0.5 eV on average, and was about as often too wide as too narrow.", "r²SCAN+U can choose the wrong magnetic order, or give one to a crystal that really has none.", "With a U, an order of the d orbitals can distort a crystal far more than it really does."], "caution": "Some of these results are doubtful; see the notes after them.", "values": {"sites": {"Mn": {"Vzz_1e21_V_per_m2": -9.81, "asymmetry": 0.18, "Vzz_axis": "towards a neighbouring O", "isotope": "55Mn", "quadrupole_coupling_size_MHz": 78.3, "highest_NQR_line_MHz": 23.3}, "Fe1": {"Vzz_1e21_V_per_m2": 2.34, "asymmetry": 0.43}, "Fe2": {"Vzz_1e21_V_per_m2": 2.85, "asymmetry": 0.78}, "Fe3": {"Vzz_1e21_V_per_m2": 2.64, "asymmetry": 0.4}, "Cr1": {"Vzz_1e21_V_per_m2": 1.87, "asymmetry": 0.65, "isotope": "53Cr", "quadrupole_coupling_size_MHz": 6.77, "highest_NQR_line_MHz": 3.62}, "Cr2": {"Vzz_1e21_V_per_m2": -2.11, "asymmetry": 0.72, "isotope": "53Cr", "quadrupole_coupling_size_MHz": 7.67, "highest_NQR_line_MHz": 4.15}, "P1": {"Vzz_1e21_V_per_m2": 2.26, "asymmetry": 0.48}, "P2": {"Vzz_1e21_V_per_m2": 2.23, "asymmetry": 0.45}, "P3": {"Vzz_1e21_V_per_m2": 2.16, "asymmetry": 0.31}, "P4": {"Vzz_1e21_V_per_m2": 2.47, "asymmetry": 0.54}, "P5": {"Vzz_1e21_V_per_m2": -2.9, "asymmetry": 0.96}, "P6": {"Vzz_1e21_V_per_m2": 2.5, "asymmetry": 0.53}, "O1": {"Vzz_1e21_V_per_m2": 11.7, "asymmetry": 0.17, "isotope": "17O", "quadrupole_coupling_size_MHz": 7.25, "highest_NQR_line_MHz": 2.16}, "O2": {"Vzz_1e21_V_per_m2": 11.1, "asymmetry": 0.49, "isotope": "17O", "quadrupole_coupling_size_MHz": 6.89, "highest_NQR_line_MHz": 1.98}, "O3": {"Vzz_1e21_V_per_m2": 10.5, "asymmetry": 0.75, "isotope": "17O", "quadrupole_coupling_size_MHz": 6.49, "highest_NQR_line_MHz": 1.79}, "O4": {"Vzz_1e21_V_per_m2": 10.3, "asymmetry": 0.12, "isotope": "17O", "quadrupole_coupling_size_MHz": 6.37, "highest_NQR_line_MHz": 1.9}, "O5": {"Vzz_1e21_V_per_m2": 11.4, "asymmetry": 0.19, "isotope": "17O", "quadrupole_coupling_size_MHz": 7.08, "highest_NQR_line_MHz": 2.11}, "O6": {"Vzz_1e21_V_per_m2": 10.7, "asymmetry": 0.76, "isotope": "17O", "quadrupole_coupling_size_MHz": 6.64, "highest_NQR_line_MHz": 1.83}, "O7": {"Vzz_1e21_V_per_m2": 10.5, "asymmetry": 0.78, "isotope": "17O", "quadrupole_coupling_size_MHz": 6.49, "highest_NQR_line_MHz": 1.78}, "O8": {"Vzz_1e21_V_per_m2": 10.4, "asymmetry": 0.08, "isotope": "17O", "quadrupole_coupling_size_MHz": 6.41, "highest_NQR_line_MHz": 1.92}, "O9": {"Vzz_1e21_V_per_m2": 10.3, "asymmetry": 0.08, "isotope": "17O", "quadrupole_coupling_size_MHz": 6.38, "highest_NQR_line_MHz": 1.91}, "O10": {"Vzz_1e21_V_per_m2": 10.7, "asymmetry": 0.75, "isotope": "17O", "quadrupole_coupling_size_MHz": 6.63, "highest_NQR_line_MHz": 1.83}, "O11": {"Vzz_1e21_V_per_m2": 10.7, "asymmetry": 0.72, "isotope": "17O", "quadrupole_coupling_size_MHz": 6.6, "highest_NQR_line_MHz": 1.83}, "O12": {"Vzz_1e21_V_per_m2": 10.3, "asymmetry": 0.09, "isotope": "17O", "quadrupole_coupling_size_MHz": 6.35, "highest_NQR_line_MHz": 1.9}, "O13": {"Vzz_1e21_V_per_m2": 10.4, "asymmetry": 0.09, "isotope": "17O", "quadrupole_coupling_size_MHz": 6.47, "highest_NQR_line_MHz": 1.94}, "O14": {"Vzz_1e21_V_per_m2": 10.3, "asymmetry": 0.78, "isotope": "17O", "quadrupole_coupling_size_MHz": 6.39, "highest_NQR_line_MHz": 1.75}, "O15": {"Vzz_1e21_V_per_m2": 10.7, "asymmetry": 0.74, "isotope": "17O", "quadrupole_coupling_size_MHz": 6.64, "highest_NQR_line_MHz": 1.84}, "O16": {"Vzz_1e21_V_per_m2": 10.1, "asymmetry": 0.13, "isotope": "17O", "quadrupole_coupling_size_MHz": 6.26, "highest_NQR_line_MHz": 1.87}, "O17": {"Vzz_1e21_V_per_m2": 10.1, "asymmetry": 0.14, "isotope": "17O", "quadrupole_coupling_size_MHz": 6.27, "highest_NQR_line_MHz": 1.88}, "O18": {"Vzz_1e21_V_per_m2": -10.6, "asymmetry": 0.9, "isotope": "17O", "quadrupole_coupling_size_MHz": 6.55, "highest_NQR_line_MHz": 1.76}, "O19": {"Vzz_1e21_V_per_m2": 10.5, "asymmetry": 0.78, "isotope": "17O", "quadrupole_coupling_size_MHz": 6.53, "highest_NQR_line_MHz": 1.79}, "O20": {"Vzz_1e21_V_per_m2": 9.42, "asymmetry": 0.14, "isotope": "17O", "quadrupole_coupling_size_MHz": 5.83, "highest_NQR_line_MHz": 1.74}, "O21": {"Vzz_1e21_V_per_m2": 10.5, "asymmetry": 0.1, "isotope": "17O", "quadrupole_coupling_size_MHz": 6.5, "highest_NQR_line_MHz": 1.95}, "O22": {"Vzz_1e21_V_per_m2": -10.7, "asymmetry": 0.9, "isotope": "17O", "quadrupole_coupling_size_MHz": 6.61, "highest_NQR_line_MHz": 1.78}, "O23": {"Vzz_1e21_V_per_m2": 11.0, "asymmetry": 0.72, "isotope": "17O", "quadrupole_coupling_size_MHz": 6.79, "highest_NQR_line_MHz": 1.88}, "O24": {"Vzz_1e21_V_per_m2": 10.3, "asymmetry": 0.1, "isotope": "17O", "quadrupole_coupling_size_MHz": 6.35, "highest_NQR_line_MHz": 1.9}}}, "structure": {"cell": {"a": 8.241, "b": 8.297, "c": 8.349, "alpha": 61.59, "beta": 62.23, "gamma": 62.16}, "sites": [["Mn", "1a", 0, 0, 0], ["Fe", "1a", 0.2123, 0.2071, 0.2088], ["Fe", "1a", 0.5083, 0.4991, 0.5001], ["Fe", "1a", 0.7114, 0.7095, 0.7081], ["Cr", "1a", 0.3592, 0.3538, 0.3559], ["Cr", "1a", 0.8604, 0.8525, 0.8529], ["P", "1a", 0.1102, 0.4013, 0.8066], ["P", "1a", 0.3096, 0.9014, 0.6015], ["P", "1a", 0.4048, 0.8066, 0.1037], ["P", "1a", 0.6105, 0.3057, 0.9069], ["P", "1a", 0.8063, 0.1038, 0.4069], ["P", "1a", 0.9111, 0.6051, 0.3055], ["O", "1a", 0.0369, 0.2424, 0.8523], ["O", "1a", 0.1049, 0.9116, 0.7484], ["O", "1a", 0.1154, 0.4514, 0.2893], ["O", "1a", 0.1875, 0.3591, 0.9592], ["O", "1a", 0.2471, 0.8513, 0.0293], ["O", "1a", 0.2607, 0.4179, 0.6021], ["O", "1a", 0.2973, 0.1074, 0.4489], ["O", "1a", 0.3622, 0.9613, 0.1773], ["O", "1a", 0.3627, 0.7476, 0.5218], ["O", "1a", 0.4188, 0.6015, 0.2581], ["O", "1a", 0.4572, 0.2888, 0.1094], ["O", "1a", 0.4615, 0.8574, 0.6826], ["O", "1a", 0.5394, 0.3489, 0.7493], ["O", "1a", 0.6014, 0.2601, 0.4246], ["O", "1a", 0.6093, 0.7928, 0.9509], ["O", "1a", 0.686, 0.4599, 0.8656], ["O", "1a", 0.7562, 0.5334, 0.3396], ["O", "1a", 0.7682, 0.1009, 0.9187], ["O", "1a", 0.7944, 0.9494, 0.6125], ["O", "1a", 0.8401, 0.0291, 0.2593], ["O", "1a", 0.866, 0.6728, 0.4645], ["O", "1a", 0.9261, 0.7642, 0.1009], ["O", "1a", 0.9541, 0.605, 0.7943], ["O", "1a", 0.9636, 0.1793, 0.361]], "relaxed_in": "r²SCAN+U (U = 1.7 eV on Mn, 2.5 eV on Fe and 1 eV on Cr)", "starting_structure": "a calculated one from the Materials Project"}, "ground_state": {"method": "r²SCAN+U", "program": "dft", "energy_above_hull_meV_per_atom": 55, "magnetic_order": "ferrimagnetic"}, "notes_on_the_results": {"notes": ["By Löwdin's projections, Mn's d orbitals hold 4.94 electrons, and dxy + dx²−y² − (dxz + dyz)/2 − dz² is −0.51, with z along the axis of Vzz. These counts move charge from anions to cations, so they compare only between sites with like neighbours, and to about 0.03 electron. A positive imbalance makes Vzz more positive, but uneven p orbitals, which aren't counted, often outweigh it.", "Where the asymmetry is near 1, Vzz's sign and axis say little.", "The remaining notes are on the crystal's structure and ground state.", "The crystal's relaxation began in space group R3 with 36 atoms in the primitive cell, and didn't keep that symmetry.", "The electrons with a U may settle in several states, and this is the lowest that a search found in this cell."]}, "run_times": {"this_property": ["r²SCAN+U single point with electric field gradients (36 atoms, 120 k-points, spin-polarised): 3.2 min on 16 vCPUs (AMD EPYC).", "r²SCAN+U single point (36 atoms, 120 k-points, spin-polarised): 6.5 min on 16 vCPUs (Intel Xeon).", "Together these used 2.6 vCPU-hours."]}}